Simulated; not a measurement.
{"formula": "La2SnF8", "space_group": "C2/m", "property": "band gap under pressure", "method": {"name": "r²SCAN, from cells of slightly less and more volume with the shape and atoms relaxed, at 0 K", "program": "dft", "known_error": "In our tests of r²SCAN on nine mostly stiff crystals without moments, the gap's dE/d ln V was on average 1.0 eV from the measured one and its dE/dP 7 meV per GPa, though a soft crystal's error per GPa can be many times that."}, "notes": ["The slopes leave out spin–orbit coupling, which can change them.", "The remaining notes are on the crystal's structure and ground state.", "The gap of a halide in r²SCAN is typically 25 to 35% too narrow, by our tests."], "caution": "Some of these results are doubtful; see the notes after them.", "structure": {"cell": {"a": 14.515, "b": 4.006, "c": 5.841, "beta": 112.19}, "sites": [["La", "4i", 0.3286, 0, 0.3261], ["Sn", "2a", 0, 0, 0], ["F", "4i", 0.0973, 0, 0.4479], ["F", "4i", 0.1754, 0, 0.9542], ["F", "4i", 0.2896, 0, 0.6859], ["F", "4i", 0.4731, 0, 0.2219]], "relaxed_in": "r²SCAN", "starting_structure": "a calculated one from the Alexandria database"}, "values": {"gap_slope_with_pressure_meV_per_GPa": null, "gap_slope_with_log_volume_eV": null, "least_direct_gap_slope_with_log_volume_eV": -0.95, "hydrostatic_bulk_modulus_GPa": 60.4}, "ground_state": {"method": "r²SCAN", "program": "dft", "energy_above_hull_meV_per_atom": 64, "band_gap_eV": 4.67, "band_gap_with_spin_orbit_eV": 4.62, "magnetic_order": "none"}, "notes_on_the_results": {"notes": ["With 2% less and more volume (steps of 0.02 in ln V), and the shape and atoms relaxed, the pressure changes by +1.38 and −1.04 GPa, which is a bulk modulus of 60.4 GPa. Each 1% of volume changes a by 0.78%, b by −0.11% and c by 0.14%, and the angles too.", "The r²SCAN gap changes by +78 meV when squeezed and by −89 meV when stretched. Those make no single slope. The squeezed side alone gives a dE/d ln V of −3.92 eV and the stretched side −4.43, and neither counts as a result.", "The least direct gap changes by +20 meV when squeezed and by −18 meV when stretched, so its dE/d ln V is −0.95 eV and its dE/dP is 15.7 meV per GPa.", "A slope of under 1 eV in the volume is within the method's error, so even its sign is unsure."]}, "run_times": {"this_property": ["r²SCAN relaxation in a fixed cell, 9 runs (11 atoms, 243 k-points): from 9 s (4 steps) to 22 s (5 steps) on 16 vCPUs (Intel Xeon), summing to 2.3 min.", "r²SCAN single point with band energies, 3 runs (11 atoms, 64 k-points, bands at 76 k-points): 12 to 29 s each on 4 vCPUs (Intel Xeon), summing to 69 s.", "Together these used 41 vCPU-minutes."]}}